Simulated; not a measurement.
{"formula": "PdPtIn", "space_group": "P2_1/m", "property": "relaxed structure and formation energy", "method": {"name": "r²SCAN", "program": "our DFT code", "known_error": "On alloys and other crystals with few anions or none in our tests, it missed measured formation enthalpies by 0.05 eV per atom and volumes by 1.5% on average. Its competing phases and elements may have used any of our builds. Put on one zero, their energies agreed within 0.13 meV per atom in nine of ten, but about one magnetic run in fifty ended in another state."}, "notes": ["A learned potential took the relaxation's first steps, and DFT finished it. No distortion of lower symmetry was looked for, except any that an order of spins or orbitals brings, so the crystal may be unstable against one.", "The values with spin–orbit coupling rest on a further run, with no atom moved. All the others leave it out. In our tests on six compounds, our DFT code and VASP differed by 0.01 eV per atom on average in the coupling's effect on the formation energy.", "The hull is built from a list of measured and predicted phases of these elements, in the same method. Most of those were relaxed by a learned potential and then loosely by DFT, which in a few left the potential's cell as it was.", "In our tests the cohesive energies of 22 transition metals missed by 0.4 eV per atom on average, and a compound carries its elements' errors in proportion.", "The states at the Fermi level are averaged over about 0.1 eV.", "The formation energy is relative to fcc Pd (ferromagnetic in r²SCAN, unlike the real metal; the moments lower that metal by about 10 meV per Pd atom), fcc Pt and tetragonal In."], "structure": {"cell": {"a": 4.916, "b": 4.703, "c": 4.921, "beta": 118.63}, "sites": [["Pd", "2e", 0.1617, 0.25, 0.0087], ["Pt", "2e", 0.8299, 0.25, 0.3551], ["In", "2e", 0.5058, 0.25, 0.7061]], "relaxed_in": "r²SCAN", "before_relaxation": {"source": "a calculated one from the Alexandria database", "space_group": "P2_1/m", "cell": {"a": 4.95, "b": 4.761, "c": 4.97, "beta": 118.96}, "sites": [["Pd", "2e", 0.1642, 0.25, 0.0089], ["Pt", "2e", 0.8349, 0.25, 0.3531], ["In", "2e", 0.5054, 0.25, 0.7032]]}}, "values": {"formation_energy_eV_per_atom": -0.459, "energy_above_hull_meV_per_atom": 88, "cohesive_energy_eV_per_atom": 4.52, "band_gap_eV": 0.0, "states_at_fermi_level_per_eV_per_atom": 0.4, "unenhanced_sommerfeld_coefficient_mJ_per_K2_per_mol_of_atoms": 0.94, "density_g_per_cm3": 13.85, "volume_Å3_per_atom": 16.64, "magnetic_order": "none", "formation_energy_with_spin_orbit_eV_per_atom": -0.437, "band_gap_with_spin_orbit_eV": 0.0, "states_at_fermi_level_with_spin_orbit_per_eV_per_atom": 0.41, "dimensions_of_bonding": 3, "is_polar": false, "nearest_neighbours_Å": {"Pd–In": 2.74, "Pt–In": 2.8}, "neighbours": {"Pd": "5 In at 2.74 to 3.01 Å, 2 Pd at 2.82 Å and 5 Pt at 2.82 to 2.97 Å [anticuboctahedron]", "Pt": "5 In (3 at 2.80, 1 at 2.86 and 1 at 2.92 Å), 5 Pd at 2.82 to 2.97 Å and 2 Pt at 2.84 Å [anticuboctahedron]", "In": "5 Pd at 2.74 to 3.01 Å, 5 Pt (3 at 2.80, 1 at 2.86 and 1 at 2.92 Å) and 2 In at 3.09 Å [anticuboctahedron]"}, "lowest_mixture_of_other_formulas": [{"formula": "Pt3In2", "space_group": "P6_3/mmc", "share_of_atoms": 0.556, "formation_energy_eV_per_atom": -0.583, "structure_is_from": "the Materials Project"}, {"formula": "Pd3In", "space_group": "I4/mmm", "share_of_atoms": 0.444, "formation_energy_eV_per_atom": -0.503, "structure_is_from": "the Materials Project"}], "energy_above_that_mixture_meV_per_atom": 88}, "notes_on_the_results": {"notes": ["Another structure of this formula, one from Alexandria in space group C2/m, lies 65 meV per atom below the crystal. That structure has a formation energy of −0.524 eV per atom and 16.6 Å³ per atom, and is listed with 6 atoms in its primitive cell. On its own mesh of k-points, that structure's gap is zero in r²SCAN.", "No lower state came from starting with parallel spins."]}, "run_times": {"relaxation_and_ground_state": ["The learned potential PET-MAD, first guess at the structure, which DFT may not use (6 atoms): 12 s on 4 vCPUs (Intel Xeon).", "Our DFT code, r²SCAN single point, 5 runs (6 atoms): from 11 s (90 k-points, spin-polarised) to 33 s (900 k-points) on 4 vCPUs (Intel Xeon), summing to 1.8 min.", "Our DFT code, r²SCAN relaxation, 2 runs (6 atoms): 17 s (384 k-points, 8 steps) and 26 s (900 k-points, 6 steps) on 16 vCPUs (Intel Xeon).", "Our DFT code, r²SCAN single point with band energies (6 atoms, 448 k-points, bands at 586 k-points): 16 s on 16 vCPUs (Intel Xeon).", "Our DFT code, r²SCAN single point with density of states (6 atoms, 180 k-points, 1,440-point k-mesh for the density of states): 14 s on 16 vCPUs (Intel Xeon).", "Our DFT code, r²SCAN+SOC single point with density of states (6 atoms, 180 k-points, 1,440-point k-mesh for the density of states): 37 s on 16 vCPUs (Intel Xeon).", "Together these used 37 vCPU-minutes."]}}